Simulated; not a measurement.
{"step": "HCO* → CH* + O*", "face": "IrSi(011)", "about": "Part of a network of reactions for the thermal atomic layer deposition of IrSi on itself. The slab was cut from the crystal at rev-vdW-DF2's lattice (a = 5.556, b = 3.295, c = 6.265 Å), and is 7.4 Å thick, with its lowest 50% of atoms held and Si outermost. In rev-vdW-DF2 it had the lowest surface energy, by only 1 to 3%, of 38 endings of 9 low-index faces that aren't polar, each in its smallest cell, at chemical potentials midway between those of the film's equilibria with its two neighbouring solids. In rev-vdW-DF2's tests of this slab with Cl, CO and an adatom, a finer k-mesh than the energies' moved an energy of adsorption by up to 0.03 eV (1.6%), and more held layers by 0.07 eV (4.1%), where the percentages are of those energies' mean size.", "method": "Plane-wave PAW DFT in our DFT code. rev-vdW-DF2 made the structures and vibrations, from starts that learned potentials proposed, and r²SCAN+rVV10, optB88-vdW and RPBE are single points on those structures. optB88-vdW is close kin to rev-vdW-DF2, so their agreement shows little, and RPBE has no dispersion, so it binds large fragments too weakly. A star marks what is adsorbed. Each fragment is alone in its cell on a clean face, where a film that grows is crowded and rough. Energies are electronic, with no zero-point energy unless they say so. The slab is Ir48Si48, with its lowest 48 atoms held, in a cell of 1.57 nm² by 22.5 Å, with a dipole correction. Its k-mesh is 2×2 shifted for structures and 2×2 shifted for energies, which are extrapolated from a Gaussian smearing of 0.2 eV. Each energy had a search for lower electronic states. rev-vdW-DF2's also tested for a magnet, and the other methods have spin only where it found one. Wavenumbers are with the slab held still, so by the reduced mass the stretch of a bond to one of its atoms is too low, by up to about half where that atom is much the lighter. Reactants and products are each at their lowest found, and apart, from runs that aren't among those timed here. Atoms count as bonded within 1.22 times the sum of their covalent radii plus 0.1 Å, and hollows of different stacking aren't told apart.", "search": "The learned potential PET-MAD began 18 scans and 40 guesses with the bonds half made, and refined the lowest, which it also tried at 24 other places. Another learned potential climbed from 32 copies of the lowest tops. DFT tried 4 of the lowest paths, and a lower one may exist. Moves between sites and conformers are taken to be faster than the step. One calculator jumped between all these structures, which is the likely cause of any warning on its trajectory's energy.", "known_errors": ["Against 15 barriers of small molecules on Ru, Rh, Ir and NiAl, derived from measurements (three are those of functionals that match molecular beams, one of them RPBE), the mean absolute error was 0.41 eV (46% of the mean size) in rev-vdW-DF2, 0.50 (55%) in r²SCAN+rVV10, 0.35 (39%) in optB88-vdW and 0.16 (18%) in RPBE. On average rev-vdW-DF2 put the 7 from the gas 0.56 eV (77%) too low, the 5 splittings on the surface 0.29 eV (31%) too low and the 3 recombinations 0.28 eV (22%) too high. In rev-vdW-DF2, 29 differences between them of over 0.2 eV (0.87 on average) were 58% off, and 86% had the right sign. So rev-vdW-DF2 missed our pass mark (0.2 eV and 25%, with differences under 50% off and 85% right in sign). RPBE met it. Trends between faces are barely tested. No measured case had a halogen, a precursor or a large ligand, or was on Mo or a silicide.", "A random 162 steps were searched again on PET-MAD alone, about three times as hard and from another seed. In rev-vdW-DF2 its top was over 0.1 eV lower (about 14% of a typical barrier) in 24, and that much higher in 11. Only 10 of the lower ones were converged saddles that lead to the products, and those were at most 0.5 eV lower.", "As a test of the program alone, VASP made r²SCAN+rVV10 single points on the same structures for 1099 steps of smaller fragments without spin. Its barriers differed from our DFT code's by a mean 0.004 eV (0.6% of their mean size), and by at most 0.03."], "outcome": "The top is a saddle that was converged on DFT's forces, with a negative curvature along its mode. DFT relaxations from its two sides gave the structures before and after it. Those could stop at 0.05 eV/Å, so either may be a shelf and no true minimum.", "top_above_the_reactants_eV": {"rev-vdW-DF2": 1.26, "r²SCAN+rVV10": 1.46, "optB88-vdW": 1.15, "RPBE": 1.22, "range": "0.31 eV, 24% of their mean size (0.31 eV without RPBE)"}, "reaction_energy_eV": {"rev-vdW-DF2": 1.03, "r²SCAN+rVV10": 1.06, "optB88-vdW": 0.99, "RPBE": 1.14, "range": "0.15 eV, 14% of their mean size (0.07 eV without RPBE)", "signs": "agree"}, "rates": {"about": "By transition-state theory, at kT/h over the highest in free energy of the top and the two sides, with no tunnelling, diffusion or count of equivalent paths. Where two fragments meet, a constant is per site, and is to be multiplied by both coverages. The adsorbate's atoms vibrate harmonically on a rigid slab, with imaginary modes and those under 50 cm⁻¹ raised to that, which understates the entropy of what is loosely bound.", "°C": [200, 300, 400], "forward": {"rev-vdW-DF2_zero_point_change_to_the_top_eV": -0.08, "rev-vdW-DF2_prefactor_over_the_top_at_300_°C_per_s": "8.7e+12", "log10_rate_constant_per_s": {"rev-vdW-DF2": [0.2, 2.5, 4.1], "r²SCAN+rVV10": [-1.9, 0.7, 2.6], "optB88-vdW": [1.4, 3.5, 4.9], "RPBE": [0.6, 2.8, 4.4], "range": [3.3, 2.8, 2.3], "range_without_RPBE": [3.3, 2.8, 2.3]}}, "backward": {"rev-vdW-DF2_zero_point_change_to_the_top_eV": -0.01, "rev-vdW-DF2_prefactor_over_the_top_at_300_°C_per_s": "7.7e+12", "log10_rate_constant_per_s": {"rev-vdW-DF2": [10.5, 11.0, 11.3], "r²SCAN+rVV10": [8.7, 9.5, 10.0], "optB88-vdW": [11.3, 11.6, 11.8], "RPBE": [12.1, 12.2, 12.4], "range": [3.4, 2.7, 2.4], "range_without_RPBE": [2.6, 2.1, 1.8]}}}, "in_rev-vdW-DF2": {"apart": {"HCO*": "C to 1 Ir and 1 Si; O to 1 Si", "CH*": "C to 2 Ir and 1 Si", "O*": "O to 1 Ir and 1 Si"}, "along_the_path": {"before": {"eV_against_the_top_on_the_structures_mesh": -1.26, "parting_C1–O3_Å": 1.3, "bonded": "C to 1 Ir and 1 Si; O to 1 Si"}, "top": {"eV_against_the_top_on_the_structures_mesh": 0.0, "parting_C1–O3_Å": 2.22, "bonded": "C to 2 Ir; O to 1 Si"}, "after": {"eV_against_the_top_on_the_structures_mesh": -0.17, "parting_C1–O3_Å": 2.96, "bonded": "C to 2 Ir; O to 1 Si"}}, "at_the_top": {"bonds_to_the_slab_Å": {"C1–Ir(s)": [1.96, 1.98], "O3–Si(s)": [1.59]}, "own_bonds_Å": {"C1–H2": 1.09}, "bader_charge_e": -1.37, "bader_charges_e": {"C1": -0.22, "H2": 0.14, "O3": -1.29}, "work_function_eV": {"clean": 4.95, "with_it": 5.25}, "d_band_centre_of_the_bonded_atoms_when_clean_eV": -2.11, "largest_move_of_a_slab_atom_Å": 0.38, "wavenumbers_cm-1": "230i 148 284 454 619 736 790 851 3091", "structure_Å": "C1 0.00 0.00 0.90; H2 0.24 0.17 1.96; O3 0.30 -2.04 1.73; Ir(s) 1.07 -0.18 -0.73; Ir(s) -1.43 0.77 -0.23; Si(s) 0.82 -2.50 0.30"}}, "run_times": ["a search for a fragment's poses with the learned potential PET-MAD (99 atoms): 184 s on 16 vCPUs (Intel Xeon).", "a search for a step's saddles with the learned potential PET-MAD (99 atoms): 930 s on 16 vCPUs (AMD EPYC).", "rev-vdW-DF2 search for a saddle and its ends in our DFT code, with the learned potential PET-MAD choosing the steps, 2 runs (99 atoms): 430 to 839 s each on 16 vCPUs (AMD EPYC).", "rev-vdW-DF2 relaxation of a slab in our DFT code (96 atoms): 55 s on 16 vCPUs (AMD EPYC).", "rev-vdW-DF2 single point on a slab in our DFT code, with a search for lower electronic states, 3 runs (96 to 99 atoms): 24 to 270 s each on 16 vCPUs (AMD EPYC).", "r²SCAN+rVV10 single point on a slab in our DFT code, with a search for lower electronic states, 2 runs (96 to 99 atoms): 126 to 144 s each on 16 vCPUs (AMD EPYC).", "optB88-vdW single point on a slab in our DFT code, with a search for lower electronic states, 2 runs (96 to 99 atoms): 24 to 34 s each on 16 vCPUs (AMD EPYC).", "RPBE single point on a slab in our DFT code, with a search for lower electronic states, 2 runs (96 to 99 atoms): 22 to 27 s each on 16 vCPUs (AMD EPYC).", "searches for saddles and their ends with a learned potential, and not DFT (99 atoms): 24 s on one shared H100.", "rev-vdW-DF2 force constants of an adsorbate by finite differences in our DFT code (99 atoms): 418 s on 16 vCPUs (AMD EPYC)."]}